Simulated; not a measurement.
{"material": "amorphous Si₃₁Te₅₁S₁₈", "family": "selector and phase-change alloys", "design": {"base": "Te", "second": "S", "second_percent": 18, "third": "Si", "third_percent": 31, "fourth": null, "fourth_percent": 0}, "nominal_atomic_percent": {"S": 18.0, "Si": 31.0, "Te": 51.0}, "method": "One cell of this glass, which learned potentials quenched from the melt and DFT then relaxed. One cell's values scatter about the glass's. The melts were cooled under a load, which was chosen to bring six trial glasses near their measured densities. So fast a quench leaves more disorder than a real glass has, and the composition may really crystallise or unmix. VASP then calculated the cells in r²SCAN+rVV10 at one k-point, without spin. A cell counts as relaxed if no force is over 0.15 eV/Å. A learned potential proposes how the ions follow a strain or a field, and directions in which it slides are pinned. That can leave one cell's modulus a fifth too high. The moduli are Voigt's averages, an upper bound. Neighbours are counted within 0.4 Å of the sum of their covalent radii but not across four-membered rings, and their means are over the atoms. The mean bond length averages each kind of bond's median. The formation energy is from the elements' crystals and molecules, whose runs had their own cutoff and k-meshes, with no correction. The electrons' responses are plain r²SCAN's. The spectrum is of independent electrons on a finer mesh, with the empty bands raised by HSE06's shift. Tauc's line is fitted where α is 100,000 to 400,000 per cm. The index is at 1550 nm, from that spectrum alone. The index leaves out the defects' absorption, below the Tauc gap or under 0.25 eV in r²SCAN. A nearly gapless cell's index can be a fifth from the others'.", "check_against_measurements": {"summary": "Against measurements on chalcogenide films and glasses, this method's mean error, and its root-mean-square error in a change, were: density 3% low and 4% (32 cases, and 1 with no value); Young's modulus 14% low and 20% (32 cases); index 7% high and 11% (18 cases); dielectric constant κ 4% high and 24% (8 cases, and 2 with no value); Tauc gap 22% low and 29% (27 cases). Over amorphous materials of all sorts, they were 1% high and 2% for 50 bond lengths, and 1% high and 13% for 53 coordination numbers. Between like materials the Tauc gap did no better than predicting no change. There were too few cases to judge dielectric constant κ. No formation energy or thermal conductivity was compared.", "properties": {"density": {"bar": "met", "least_change_taken_as_resolved": "10%"}, "Young's modulus": {"bar": "missed, with an error in a change of 20%, against a bar of 13% and 44% for predicting no change", "least_change_taken_as_resolved": "22%"}, "refractive index": {"bar": "missed, with an error in a change of 11%, against a bar of 3.5% and 22% for predicting no change", "least_change_taken_as_resolved": "13%"}, "mean bond length": {"bar": "missed, with an error in a change of 2.7% among films, against a bar of 2% and 22% for predicting no change", "least_change_taken_as_resolved": "4%"}, "mean coordination number": {"bar": "missed, with an error in a change of 13% (15% among films), against a bar of 10% and 69% for predicting no change", "least_change_taken_as_resolved": "17%"}}, "failed": {"Tauc gap, between like materials": "an error in a change of 29%, against a bar of 9% and 24% for predicting no change"}}, "atoms_in_the_cell": {"S": 18, "Si": 31, "Te": 51}, "density_g_per_cm3": 3.964, "youngs_modulus_gpa": 15.153, "mean_coordination": 2.64, "mean_bond_length_angstrom": 2.446, "formation_energy_ev_per_atom": -0.148, "refractive_index": 2.725, "tauc_gap_ev": 0.946, "bulk_modulus_gpa": 12.6, "shear_modulus_gpa": 5.83, "hse06_gap_between_levels_at_gamma_ev": 1.097, "failures": ["It gave no response to a field. Its Born charges missed their sum rule by over 0.1 e an atom, as a stalled run's can, and it is left out."], "structure_from_the_learned_potential": {"cubic_cell_side_angstrom": 14.96, "positions_angstrom": {"S": [[3.621, 9.173, 5.739], [9.557, 8.001, 3.965], [14.862, 5.589, 6.637], [2.073, 0.728, 3.061], [6.819, 13.178, 2.934], [2.666, 4.028, 8.163], [6.855, 10.624, 4.98], [1.732, 4.531, 3.075], [8.14, 5.093, 13.988], [4.51, 10.174, 2.433], [1.738, 12.86, 11.209], [1.69, 12.58, 7.567], [3.804, 12.483, 4.553], [9.652, 7.745, 0.395], [2.515, 0.788, 8.046], [11.583, 14.366, 2.145], [0.621, 2.491, 5.503], [7.083, 7.093, 11.208]], "Si": [[2.213, 2.648, 4.059], [10.787, 7.826, 2.225], [5.542, 11.626, 3.601], [3.351, 13.781, 8.211], [0.597, 12.432, 9.425], [7.4, 5.105, 11.97], [9.938, 14.846, 5.642], [13.698, 14.691, 2.449], [14.554, 10.33, 9.218], [6.327, 0.218, 9.042], [10.912, 4.763, 10.696], [12.513, 12.036, 11.477], [4.67, 11.172, 13.455], [9.882, 12.815, 13.206], [14.505, 3.496, 10.982], [10.064, 6.083, 14.015], [5.752, 8.896, 5.595], [0.735, 3.732, 7.264], [3.932, 8.213, 13.906], [1.486, 1.401, 1.097], [3.723, 13.221, 10.453], [14.364, 6.818, 8.366], [3.157, 10.488, 4.095], [11.44, 13.719, 4.205], [9.383, 3.279, 4.604], [7.095, 13.28, 0.782], [3.826, 2.356, 7.42], [5.106, 6.384, 10.707], [2.534, 4.878, 1.072], [8.267, 6.254, 4.194], [14.514, 7.079, 1.508]], "Te": [[8.789, 14.721, 9.369], [1.141, 14.67, 14.237], [5.209, 11.26, 10.97], [12.16, 9.94, 2.379], [8.216, 0.574, 0.545], [0.689, 10.327, 3.777], [12.066, 7.827, 7.959], [12.172, 2.979, 12.028], [4.964, 6.347, 8.155], [14.049, 2.102, 1.558], [9.288, 12.898, 7.103], [8.701, 4.487, 2.471], [11.844, 2.78, 4.891], [13.858, 14.044, 4.887], [13.416, 13.773, 9.798], [12.623, 10.648, 7.678], [4.936, 0.348, 11.166], [11.921, 4.511, 14.743], [8.621, 0.02, 12.815], [3.509, 2.724, 0.329], [13.677, 9.013, 0.207], [2.412, 10.23, 14.162], [5.628, 13.488, 7.263], [6.758, 8.444, 7.856], [4.384, 6.568, 0.824], [8.683, 4.997, 6.333], [13.894, 9.928, 11.598], [0.533, 5.546, 14.678], [10.079, 11.486, 11.063], [10.222, 11.573, 4.458], [10.858, 1.592, 7.221], [4.494, 2.653, 5.026], [0.273, 12.981, 1.338], [5.076, 4.192, 11.935], [14.23, 2.301, 8.738], [12.373, 5.819, 2.411], [12.326, 13.029, 13.794], [1.171, 8.641, 8.273], [5.842, 6.886, 4.099], [8.778, 11.528, 0.141], [10.784, 7.036, 11.793], [4.824, 13.385, 14.667], [0.046, 5.947, 10.651], [8.689, 3.609, 10.472], [11.794, 4.83, 8.398], [1.367, 2.707, 12.394], [6.176, 2.594, 8.211], [6.223, 9.302, 14.107], [8.091, 1.095, 4.405], [0.874, 7.584, 3.64], [3.194, 7.75, 11.557]]}}, "structure_relaxed_by_dft": {"cubic_cell_side_angstrom": 14.937, "positions_angstrom": {"S": [[3.583, 9.144, 5.772], [9.546, 7.97, 3.864], [0.024, 5.759, 6.508], [2.277, 0.774, 2.992], [6.613, 13.296, 3.006], [2.631, 4.047, 8.146], [6.761, 10.677, 4.953], [1.772, 4.514, 2.891], [8.402, 4.845, 13.846], [4.342, 10.24, 2.467], [1.639, 12.926, 11.197], [1.654, 12.519, 7.584], [3.667, 12.499, 4.644], [9.749, 7.697, 0.262], [2.41, 0.781, 7.915], [11.549, 14.276, 2.286], [0.662, 2.579, 5.388], [7.195, 7.114, 11.29]], "Si": [[2.285, 2.695, 3.96], [10.794, 7.786, 2.143], [5.387, 11.681, 3.639], [3.279, 13.772, 8.206], [0.524, 12.446, 9.419], [7.55, 5.094, 11.905], [9.838, 14.698, 5.734], [13.667, 14.554, 2.565], [14.482, 10.344, 9.295], [6.265, 0.205, 9.051], [11.027, 4.655, 10.613], [12.393, 12.112, 11.483], [4.671, 11.214, 13.441], [9.791, 12.899, 13.299], [14.516, 3.478, 10.93], [10.218, 6.005, 13.932], [5.715, 8.934, 5.603], [0.804, 3.888, 7.075], [4.018, 8.217, 13.881], [1.469, 1.334, 1.07], [3.626, 13.236, 10.44], [14.417, 6.886, 8.291], [3.05, 10.503, 4.178], [11.389, 13.619, 4.331], [9.347, 3.201, 4.713], [7.036, 13.368, 0.886], [3.763, 2.353, 7.399], [5.239, 6.38, 10.725], [2.613, 4.84, 0.914], [8.28, 6.237, 4.193], [14.57, 7.111, 1.448]], "Te": [[8.722, 14.617, 9.387], [1.073, 14.483, 14.291], [5.139, 11.288, 10.936], [12.142, 9.916, 2.366], [8.15, 0.683, 0.646], [0.565, 10.262, 3.979], [12.096, 7.817, 7.827], [12.219, 2.869, 11.963], [5.12, 6.325, 8.172], [14.027, 1.996, 1.697], [9.233, 12.683, 7.131], [8.622, 4.372, 2.561], [11.757, 2.575, 5.05], [13.834, 13.901, 5.007], [13.266, 13.741, 9.674], [12.536, 10.589, 7.742], [4.797, 0.405, 11.13], [12.029, 4.442, 14.813], [8.445, 0.074, 12.892], [3.397, 2.655, 0.06], [13.675, 9.038, 0.191], [2.436, 10.188, 14.148], [5.567, 13.431, 7.294], [6.794, 8.518, 7.841], [4.486, 6.51, 0.755], [8.736, 5.056, 6.384], [13.782, 10.003, 11.665], [0.628, 5.692, 14.544], [9.961, 11.447, 11.221], [10.197, 11.451, 4.514], [10.498, 1.467, 7.446], [4.514, 2.733, 5.041], [0.342, 12.885, 1.52], [5.244, 4.152, 11.914], [13.938, 2.629, 8.507], [12.424, 5.796, 2.383], [12.263, 13.257, 13.725], [1.19, 8.736, 8.346], [5.866, 6.921, 4.101], [8.786, 11.637, 0.332], [10.973, 6.953, 11.694], [4.812, 13.43, 14.656], [0.085, 5.935, 10.553], [8.747, 3.734, 10.173], [11.892, 4.585, 8.18], [1.42, 2.356, 11.919], [6.126, 2.578, 8.195], [6.271, 9.391, 14.135], [7.998, 1.06, 4.525], [1.063, 7.575, 3.491], [3.302, 7.711, 11.535]]}}, "run_times": ["melt and quench on a learned NEP in LAMMPS, and an anneal on PET-MAD-S 1.6, 6 runs (100 atoms): 732 to 1,312 s each on 4 vCPUs (AMD EPYC, Intel Xeon).", "r²SCAN+rVV10 relaxation in VASP, 6 runs (100 atoms): 425 to 2,415 s each on 16 vCPUs (AMD EPYC, Intel Xeon).", "r²SCAN response to a field in VASP, 4 runs (100 atoms): 1,675 to 6,295 s each on 16 vCPUs (AMD EPYC, Intel Xeon).", "r²SCAN+rVV10 force constants in VASP, 3 runs (100 atoms): 537 to 1,111 s each on 16 vCPUs (AMD EPYC, Intel Xeon).", "r²SCAN+rVV10 elastic constants in VASP, 6 runs (100 atoms): 930 to 1,919 s each on 16 vCPUs (AMD EPYC, Intel Xeon).", "HSE06 levels in VASP, 4 runs (100 atoms): 191 to 255 s each on 16 vCPUs (AMD EPYC, Intel Xeon).", "r²SCAN optical spectrum in VASP, 4 runs (100 atoms): 567 to 924 s each on 16 vCPUs (AMD EPYC, Intel Xeon)."]}